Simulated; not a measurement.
{"material": "amorphous Ge₀.₅Ti₀.₅O₁.₄₅N₀.₃₆ on Si", "family": "amorphous insulators on silicon, germanium and other cubic channels", "design": {"channel": "Si", "host": "Ti", "guest": "Ge", "share": 0.5, "nitrogen": 0.2}, "what": "one cell of amorphous Ge₀.₅Ti₀.₅O₁.₄₅N₀.₃₆", "formula": "Ti20Ge20N14O59", "method": "Quenched from the melt with the learned potential PET-MAD, which also gave the vibrations, and relaxed with its cell in r²SCAN (our DFT code). The gap with vibrations is from one snapshot, so its difference from the gap at rest is noisy. A gap is at Γ. It passes over one filled level for every 20 anions, and up to as many empty ones that are spread over fewer than ten atoms. The optical permittivity is from r²SCAN in VASP.", "check_against_measurements": {"summary": "This method failed its check, against internal photoemission from one group on 12 channels and photoemission from seven groups on silicon. Between channels, a change in the insulator's conduction edge over the channel's valence edge was 0.68 eV off (root mean square), where 0.5 was allowed and predicting no change gives 0.70. A change of insulator was 0.69 eV off for electrons, against 0.64, and 0.87 for holes, against 0.92. Without silica, both were about twice as far off as predicting no change. Against internal photoemission, the conduction edges of insulators other than silica lay 0.5 eV too low on silicon, on average, and 0.5 eV too high on germanium. Barriers for holes were 0.7 eV too high on average, and Al₂O₃'s and HfO₂'s on silicon 0.9 to 2.3 eV too high. Nine of the alloy channels weren't compared, SiGe among them. The channel's gap, which the barrier for electrons subtracts, is unchecked, as are the density, the permittivity and the bonds.", "properties": {}}, "caveats": ["By our own rule, a cell is partly crystallised if its cations' strongest Bragg peak is over half a perfect crystal's. Glassy ones have 0.15 to 0.4 of it, and some lie between.", "The hybrid's gaps of these glasses can miss those of real films by about 2 eV either way. Silica's is 9.9 eV against a measured 8.9 (Afanas'ev and Stesmans, 2000)."], "quench_ps": 15.0, "partly_crystallised": false, "density_g_cm3": 3.731, "optical_permittivity_zz": 4.056, "gap_ev": {"r2scan": 2.737, "hse06": 3.826, "dielectric_dependent_pbe0": 4.557, "dielectric_dependent_pbe0_with_vibrations": 4.561}, "cations": {"Ge": {"anions_around": 4.1, "median_bond_angstrom": 1.797}, "Ti": {"anions_around": 5.1, "median_bond_angstrom": 1.915}}, "largest_force_left_ev_angstrom": 0.021, "structure_from_learned_potential": {"lattice_angstrom": [[11.653, 0.0, 0.0], [0.0, 11.653, 0.0], [0.0, 0.0, 11.653]], "sites_fractional": [["O", 0.9066, 0.304, 0.6859], ["O", 0.0367, 0.1953, 0.9103], ["O", 0.9479, 0.4499, 0.3407], ["Ti", 0.0457, 0.1365, 0.3724], ["Ge", 0.9191, 0.9945, 0.6039], ["O", 0.5886, 0.3809, 0.0123], ["N", 0.2777, 0.8389, 0.4551], ["Ge", 0.3969, 0.0131, 0.1363], ["Ge", 0.9857, 0.7757, 0.7234], ["N", 0.0889, 0.44, 0.5958], ["Ge", 0.3861, 0.7416, 0.5203], ["O", 0.6214, 0.6181, 0.9627], ["O", 0.3868, 0.3191, 0.8937], ["Ge", 0.451, 0.2935, 0.7627], ["Ge", 0.2644, 0.3734, 0.281], ["Ge", 0.0877, 0.5067, 0.7324], ["Ti", 0.6397, 0.8516, 0.606], ["O", 0.6477, 0.0393, 0.9667], ["Ge", 0.5128, 0.3699, 0.277], ["O", 0.6492, 0.114, 0.3992], ["N", 0.3483, 0.6015, 0.5722], ["O", 0.7598, 0.4427, 0.8438], ["Ti", 0.6108, 0.4679, 0.8851], ["Ti", 0.7761, 0.1215, 0.9552], ["O", 0.1918, 0.1415, 0.4474], ["N", 0.5176, 0.3295, 0.4327], ["O", 0.0305, 0.2827, 0.4677], ["Ge", 0.7045, 0.5854, 0.5456], ["O", 0.4706, 0.8296, 0.62], ["O", 0.4909, 0.521, 0.3147], ["O", 0.9325, 0.5811, 0.5009], ["N", 0.6547, 0.3191, 0.2482], ["O", 0.2855, 0.3802, 0.4337], ["O", 0.2188, 0.3235, 0.0372], ["O", 0.5895, 0.9709, 0.7117], ["Ti", 0.9539, 0.9012, 0.2879], ["Ti", 0.9971, 0.3433, 0.2338], ["N", 0.7622, 0.9988, 0.5881], ["O", 0.1405, 0.6259, 0.0377], ["O", 0.3321, 0.9707, 0.7961], ["N", 0.0127, 0.6322, 0.7795], ["O", 0.751, 0.176, 0.8018], ["Ge", 0.0848, 0.3253, 0.9716], ["O", 0.9375, 0.776, 0.3715], ["O", 0.4894, 0.1541, 0.7181], ["O", 0.8086, 0.3267, 0.4512], ["N", 0.5043, 0.8268, 0.9249], ["O", 0.7018, 0.7117, 0.6322], ["Ti", 0.898, 0.6222, 0.357], ["Ti", 0.1662, 0.31, 0.5399], ["O", 0.955, 0.059, 0.474], ["O", 0.38, 0.3916, 0.6625], ["Ti", 0.6741, 0.2669, 0.4147], ["O", 0.3737, 0.0363, 0.546], ["O", 0.2274, 0.512, 0.2401], ["O", 0.5294, 0.932, 0.1451], ["O", 0.7852, 0.4748, 0.6134], ["Ge", 0.5848, 0.6466, 0.3246], ["Ge", 0.3625, 0.5505, 0.7165], ["O", 0.8773, 0.6766, 0.0141], ["Ge", 0.7302, 0.9942, 0.4273], ["N", 0.4765, 0.5666, 0.818], ["O", 0.2256, 0.5583, 0.7884], ["Ti", 0.2735, 0.0038, 0.4248], ["N", 0.3869, 0.3294, 0.1948], ["O", 0.9974, 0.3778, 0.0804], ["O", 0.1281, 0.8224, 0.7644], ["O", 0.4026, 0.6098, 0.057], ["O", 0.9764, 0.0721, 0.7167], ["O", 0.1426, 0.2872, 0.2651], ["O", 0.0463, 0.7945, 0.9659], ["Ge", 0.0085, 0.6964, 0.0927], ["Ti", 0.0273, 0.2165, 0.7527], ["Ti", 0.7602, 0.3523, 0.7143], ["Ti", 0.1472, 0.7099, 0.8683], ["N", 0.4679, 0.7373, 0.3799], ["O", 0.9618, 0.8495, 0.5953], ["Ge", 0.3539, 0.824, 0.3126], ["Ti", 0.4419, 0.4492, 0.5024], ["O", 0.302, 0.9243, 0.0486], ["Ge", 0.7048, 0.3562, 0.1087], ["O", 0.8137, 0.9698, 0.3068], ["Ge", 0.3615, 0.2667, 0.0416], ["O", 0.7859, 0.2462, 0.0467], ["O", 0.5654, 0.5275, 0.5568], ["O", 0.1616, 0.2276, 0.6763], ["Ge", 0.3577, 0.8853, 0.9173], ["Ti", 0.7296, 0.6434, 0.0736], ["O", 0.6413, 0.8729, 0.454], ["Ge", 0.4675, 0.6715, 0.9326], ["O", 0.8785, 0.8381, 0.8135], ["N", 0.4175, 0.1296, 0.0422], ["O", 0.0668, 0.3921, 0.8341], ["O", 0.7646, 0.4956, 0.1133], ["O", 0.3083, 0.7424, 0.8886], ["O", 0.8795, 0.0109, 0.9812], ["O", 0.9827, 0.6195, 0.2172], ["Ti", 0.9333, 0.4168, 0.5058], ["O", 0.0852, 0.9955, 0.3068], ["O", 0.6772, 0.2409, 0.5993], ["O", 0.9566, 0.8413, 0.1437], ["Ti", 0.8868, 0.8546, 0.9681], ["Ti", 0.6658, 0.1168, 0.6858], ["Ge", 0.6037, 0.9037, 0.0186], ["O", 0.6399, 0.6921, 0.1922], ["O", 0.9418, 0.2054, 0.2661], ["O", 0.2704, 0.7493, 0.2113], ["Ti", 0.2683, 0.6174, 0.1351], ["O", 0.731, 0.8239, 0.0249], ["N", 0.3528, 0.9812, 0.2835], ["N", 0.7243, 0.6152, 0.3945], ["O", 0.5869, 0.3598, 0.7641], ["Ti", 0.4298, 0.9934, 0.6792]]}, "structure_after_r2scan": {"lattice_angstrom": [[11.697, 0.18, 0.091], [0.18, 11.586, 0.034], [0.091, 0.034, 11.661]], "sites_fractional": [["O", 0.9123, 0.2987, 0.6821], ["O", 0.0726, 0.1911, 0.8999], ["O", 0.9472, 0.4695, 0.3027], ["Ti", 0.0395, 0.1413, 0.3885], ["Ge", 0.9168, 0.0015, 0.6124], ["O", 0.58, 0.377, 0.0159], ["N", 0.2749, 0.8372, 0.4443], ["Ge", 0.4068, 0.034, 0.1446], ["Ge", 0.9903, 0.7757, 0.6992], ["N", 0.0855, 0.4461, 0.5936], ["Ge", 0.3811, 0.7405, 0.514], ["O", 0.6307, 0.6089, 0.9602], ["O", 0.3876, 0.3147, 0.8932], ["Ge", 0.4501, 0.2918, 0.7607], ["Ge", 0.2663, 0.4147, 0.2768], ["Ge", 0.0958, 0.5119, 0.7304], ["Ti", 0.6304, 0.8451, 0.601], ["O", 0.6296, 0.0256, 0.9532], ["Ge", 0.5094, 0.3609, 0.2851], ["O", 0.6976, 0.111, 0.3769], ["N", 0.3545, 0.6012, 0.5729], ["O", 0.7607, 0.4162, 0.858], ["Ti", 0.6119, 0.46, 0.8881], ["Ti", 0.7557, 0.1087, 0.9534], ["O", 0.1923, 0.1602, 0.436], ["N", 0.5209, 0.3139, 0.4382], ["O", 0.0294, 0.2983, 0.4602], ["Ge", 0.7206, 0.5781, 0.5423], ["O", 0.4628, 0.8284, 0.6136], ["O", 0.4918, 0.5144, 0.3364], ["O", 0.8846, 0.5619, 0.5135], ["N", 0.6546, 0.3228, 0.2528], ["O", 0.2873, 0.3992, 0.4284], ["O", 0.227, 0.3342, 0.0379], ["O", 0.5803, 0.9629, 0.7069], ["Ti", 0.0012, 0.8584, 0.3326], ["Ti", 0.0007, 0.3438, 0.2216], ["N", 0.7623, 0.9879, 0.5953], ["O", 0.1116, 0.6353, 0.0455], ["O", 0.3275, 0.9571, 0.8008], ["N", 0.0112, 0.638, 0.7681], ["O", 0.7465, 0.1642, 0.7996], ["Ge", 0.1008, 0.324, 0.9638], ["O", 0.9966, 0.7116, 0.3818], ["O", 0.4847, 0.1508, 0.7131], ["O", 0.8125, 0.3383, 0.4477], ["N", 0.4894, 0.8173, 0.9349], ["O", 0.7001, 0.7064, 0.6268], ["Ti", 0.8872, 0.607, 0.3487], ["Ti", 0.1696, 0.3209, 0.5249], ["O", 0.9364, 0.0915, 0.4925], ["O", 0.3823, 0.3947, 0.6643], ["Ti", 0.6843, 0.2635, 0.4159], ["O", 0.3448, 0.0316, 0.557], ["O", 0.2325, 0.5567, 0.2365], ["O", 0.5268, 0.9297, 0.1496], ["O", 0.7669, 0.4555, 0.6336], ["Ge", 0.5813, 0.6431, 0.3232], ["Ge", 0.3663, 0.5505, 0.7176], ["O", 0.8757, 0.6796, 0.9897], ["Ge", 0.7488, 0.9833, 0.434], ["N", 0.4781, 0.5634, 0.8197], ["O", 0.2276, 0.5682, 0.7885], ["Ti", 0.259, 0.0053, 0.4221], ["N", 0.3872, 0.3601, 0.1929], ["O", 0.9983, 0.3648, 0.0667], ["O", 0.1196, 0.8292, 0.7622], ["O", 0.3994, 0.6001, 0.0525], ["O", 0.9851, 0.0697, 0.7223], ["O", 0.1475, 0.3309, 0.2567], ["O", 0.0195, 0.8179, 0.9616], ["Ge", 0.9856, 0.7128, 0.0933], ["Ti", 0.0435, 0.2135, 0.7473], ["Ti", 0.7565, 0.3329, 0.7273], ["Ti", 0.1283, 0.7247, 0.8743], ["N", 0.4689, 0.7405, 0.3767], ["O", 0.98, 0.8629, 0.5747], ["Ge", 0.3626, 0.8349, 0.3069], ["Ti", 0.4566, 0.4534, 0.4984], ["O", 0.3059, 0.9738, 0.0457], ["Ge", 0.698, 0.347, 0.1087], ["O", 0.8559, 0.9172, 0.35], ["Ge", 0.3728, 0.2823, 0.0487], ["O", 0.7734, 0.2288, 0.0491], ["O", 0.5769, 0.5206, 0.5542], ["O", 0.1696, 0.2308, 0.66], ["Ge", 0.346, 0.8865, 0.933], ["Ti", 0.7418, 0.6334, 0.0836], ["O", 0.6384, 0.882, 0.4516], ["Ge", 0.4831, 0.6602, 0.9402], ["O", 0.8688, 0.84, 0.7759], ["N", 0.4558, 0.1579, 0.0768], ["O", 0.0742, 0.3943, 0.8292], ["O", 0.7687, 0.4794, 0.1005], ["O", 0.2699, 0.7561, 0.9359], ["O", 0.8616, 0.998, 0.9675], ["O", 0.871, 0.6655, 0.1946], ["Ti", 0.9225, 0.4036, 0.5432], ["O", 0.099, 0.9835, 0.363], ["O", 0.6825, 0.2249, 0.594], ["O", 0.0229, 0.829, 0.1827], ["Ti", 0.864, 0.8435, 0.9299], ["Ti", 0.6591, 0.1055, 0.6851], ["Ge", 0.593, 0.8937, 0.0197], ["O", 0.6215, 0.6711, 0.1809], ["O", 0.9643, 0.1968, 0.2631], ["O", 0.2959, 0.7773, 0.1864], ["Ti", 0.2636, 0.6484, 0.115], ["O", 0.7224, 0.8149, 0.0206], ["N", 0.3535, 0.994, 0.2881], ["N", 0.7181, 0.6169, 0.3903], ["O", 0.5876, 0.3508, 0.7658], ["Ti", 0.418, 0.9882, 0.6796]]}, "run_times": ["r²SCAN and HSE06 on the channel's crystal in our DFT code (8 atoms): 26 s on 16 vCPUs (Intel Xeon).", "melt, quench and vibrations of the glass with PET-MAD, 6 runs (113 atoms): 2,530 to 3,246 s each on 4 vCPUs (AMD EPYC).", "r²SCAN relaxation of the glass in our DFT code, 6 runs (113 atoms): 341 to 822 s each on 16 vCPUs (AMD EPYC, Intel Xeon).", "levels of the glass in our DFT code, once with HSE06 and twice with dielectric-dependent PBE0, 6 runs (113 atoms): 403 to 1,390 s each on 16 vCPUs (AMD EPYC, Intel Xeon).", "melt and quench of the insulator on the channel with PET-MAD, 10 runs (227 atoms): 1,005 to 5,344 s each on 16 vCPUs (AMD EPYC).", "r²SCAN relaxation of the stack in our DFT code, 10 runs (227 atoms): 140 to 290 s each on 16 vCPUs (AMD EPYC, Intel Xeon)."]}